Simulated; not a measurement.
{"formula": "PHS2", "space_group": "Pna2_1", "property": "spin–orbit splittings at the band edges", "method": {"name": "r²SCAN with spin–orbit coupling", "program": "dft", "known_error": "In our tests on 11 semiconductors with no atom heavier than tellurium, r²SCAN's split-off energies were typically 5% under the measured ones (in Carrier and Wei, arXiv:cond-mat/0403409), while its gaps are usually too narrow, and its spin splittings have had only one test against measurement (Sakano et al., arXiv:1205.3005)."}, "notes": ["The bands, and so the gap, were made self-consistent with spin–orbit coupling, with no atom moved.", "Coordinates of k are in the reciprocal axes of the conventional cell.", "The remaining notes are on the crystal's structure and ground state.", "The gap in r²SCAN+rVV10 is typically 20 to 30% too narrow, by our tests."], "caution": "The crystal's structure or ground state is in some doubt; see the notes after the results.", "structure": {"cell": {"a": 8.565, "b": 8.41, "c": 4.336}, "sites": [["P", "4a", 0.0914, 0.126, 0], ["H", "4a", 0.121, 0.419, 0.1412], ["S", "4a", 0.0139, 0.3216, 0.2725], ["S", "4a", 0.1324, 0.9351, 0.3114]], "relaxed_in": "r²SCAN+rVV10", "starting_structure": "a calculated one from the Alexandria database"}, "values": {"r²SCAN_gap_without_the_coupling_eV": 2.75, "r²SCAN_gap_with_the_coupling_eV": 2.73, "valence_top_at": "near k = (0.48, 0.02, 0.01)", "conduction_bottom_at": "Γ", "valence_spin_splitting_meV": 4, "valence_spin_splitting_coefficient_α_eV_Å": 0.14, "conduction_spin_splitting_meV": 0, "conduction_spin_splitting_coefficient_α_eV_Å": "under 0.05"}, "ground_state": {"method": "r²SCAN+rVV10", "program": "dft", "energy_above_hull_meV_per_atom": 27, "magnetic_order": "none"}, "notes_on_the_results": {"notes": ["Without the coupling, neither edge is a threefold level that lies clear of the other bands, so no split-off energy is given.", "Spins at the valence edge: the band's two branches lie 4.1 meV apart. The edge lies 0.026 Å⁻¹ from the zone-boundary point k = (0.5, 0, 0), where time reversal makes them meet, and under 1 meV higher than the band there. Near that point they part by 2αk, with a linear coefficient α of 0.14 eV Å along [1 0 0] and next to nothing across it. The edge's offset is partly in a direction with less splitting, and parts the levels only as 0.015 Å⁻¹ would at the largest α. The spins keep mostly to one axis, along [0 1 0]. Their component along it makes up 100% of their squared length, with each direction of k weighted by its splitting squared. Rashba's pattern makes up 50% of the spins' squared length, with the same weights.", "Spins at the conduction edge: the band's two branches lie within 1 meV of each other. Near Γ they have no splitting that is linear in k, or one with a coefficient under 0.05 eV Å. The fit gives about 0.016, which is too small to be resolved here.", "The remaining notes are on the crystal's structure and ground state.", "The crystal's relaxation moved far from the starting structure."]}, "run_times": {"this_property": ["r²SCAN single point, 2 runs (16 atoms): 6 s (32 k-points) and 24 s (108 k-points) on 4 vCPUs.", "r²SCAN single point with band energies (16 atoms, 32 k-points, bands at 53 k-points): 5 s on 16 vCPUs (AMD EPYC).", "r²SCAN single point with band energies, 3 runs (16 atoms, 32 k-points): from 14 s (bands at 5 k-points) to 23 s (bands at 22 k-points) on 4 vCPUs (Intel Xeon), summing to 59 s.", "r²SCAN+SOC single point with band energies (16 atoms, 32 k-points, with a search for the band edges over many further k-points): 52 s on 16 vCPUs (Intel Xeon).", "Together these used 21 vCPU-minutes."]}}